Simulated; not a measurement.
{"formula": "Cs3Li2PuCl9", "space_group": "P-3m1", "property": "relaxed structure and formation energy", "method": {"name": "r²SCAN+U (U = 1 eV on Pu)", "program": "dft", "known_error": "On 18 oxides and halides of Np and Pu in our tests, each left out of the fit of its elements' energies, it missed measured formation enthalpies by 0.04 eV per atom on average, but, partly against estimated enthalpies, it put some halides 0.05 to 0.27 too low."}, "notes": ["A learned potential took the relaxation's first steps, and DFT finished it. No distortion of lower symmetry was looked for, except any that an order of spins or orbitals brings, so the crystal may be unstable against one.", "The values with spin–orbit coupling rest on a further run, with no atom moved and the spins started along c. All the others leave it out.", "The hull is built from a list of measured and predicted phases of these elements, in the same method. Most of those were relaxed by a learned potential and then loosely by DFT, which in a few left the potential's cell as it was.", "The energies of the metals with a U, and of O₂, F₂ and Cl₂, each have a shift that is fitted to measured formation enthalpies.", "The density takes Pu's mass number as 244.", "A label such as Cs1 counts that element's sites, in the structure's order.", "The formation energy is relative to bcc Cs, bcc Li, Pu's fitted energy and Cl₂'s fitted energy.", "Our list of phases has no other structure of this formula, so none was compared.", "The moments on plutonium are the spins alone, without the orbital moment, which opposes the spin and is usually as large or larger. The real moments on plutonium, and their order, may be quite different, or they may vanish.", "Plutonium has no stable isotope, so this crystal is radioactive.", "The formation energy isn't corrected for spin–orbit coupling.", "In our tests on NpO₂ and PuO₂, the gap in r²SCAN+U was 0.9 to 1.4 eV too narrow (against the measured gaps in McCleskey et al., J. Appl. Phys. 113, 013515, 2013).", "r²SCAN+U can choose the wrong magnetic order, or give one to a crystal that really has none."], "caution": "Some of these results are doubtful; see the notes after them.", "values": {"formation_energy_eV_per_atom": -2.193, "energy_above_hull_meV_per_atom": 15, "band_gap_eV": 1.18, "gap_is_direct": true, "least_direct_gap_eV": 1.18, "density_g_per_cm3": 3.61, "volume_Å3_per_atom": 29.9, "magnetic_order": "ferromagnetic", "kind_of_order_is_decided_in_this_method": false, "net_moment_μB_per_formula_unit": 4.0, "band_gap_with_spin_orbit_eV": 1.41, "dimensions_of_bonding": 3, "is_polar": false, "nearest_neighbours_Å": {"Li–Cl": 2.33, "Pu–Cl": 2.6, "Cs–Cl": 3.58}, "neighbours": {"Cs1": "12 Cl (6 at 3.71 and 6 at 3.81 Å) [CsCl₁₂ cuboctahedron]", "Cs2": "12 Cl (3 at 3.58, 6 at 3.72 and 3 at 4.01 Å) and 1 Li at 3.78 Å [CsCl₁₂ cuboctahedron]", "Li": "6 Cl (3 at 2.33 and 3 at 3.14 Å) [LiCl₆ octahedron, uneven bonds, angles 74 to 106°]", "Pu": "6 Cl at 2.60 Å [PuCl₆ octahedron]", "Cl1": "2 Li at 2.33 Å (180° apart) and 4 Cs (2 at 3.58 and 2 at 3.71 Å)", "Cl2": "1 Pu at 2.60 Å, 1 Li at 3.14 Å and 4 Cs (2 at 3.72, 1 at 3.81 and 1 at 4.01 Å)"}, "lowest_mixture_of_other_formulas": [{"formula": "Cs2PuCl6", "space_group": "P-3m1", "share_of_atoms": 0.6, "formation_energy_eV_per_atom": -2.257, "structure_is_from": "the Materials Project"}, {"formula": "CsLi2Cl3", "space_group": "Pbcn", "share_of_atoms": 0.4, "formation_energy_eV_per_atom": -2.133, "structure_is_from": "the Materials Project"}], "energy_above_that_mixture_meV_per_atom": 15}, "structure": {"cell": {"a": 7.418, "c": 9.411}, "sites": [["Cs", "1a", 0, 0, 0], ["Cs", "2d", "1/3", "2/3", 0.3044], ["Li", "2d", "1/3", "2/3", 0.9029], ["Pu", "1b", 0, 0, 0.5], ["Cl", "3e", 0.5, 0, 0], ["Cl", "6i", 0.1638, 0.8362, 0.6627]], "relaxed_in": "r²SCAN+U (U = 1 eV on Pu)", "before_relaxation": {"source": "a calculated one from the Alexandria database", "space_group": "P-3m1", "cell": {"a": 7.57, "c": 9.595}, "sites": [["Cs", "1a", 0, 0, 0], ["Cs", "2d", "1/3", "2/3", 0.3085], ["Li", "2d", "1/3", "2/3", 0.9127], ["Pu", "1b", 0, 0, 0.5], ["Cl", "3e", 0.5, 0, 0], ["Cl", "6i", 0.1619, 0.8381, 0.6563]]}}, "notes_on_the_results": {"notes": ["Another state ties with parallel spins, which are shown by convention.", "Through its 6 Cl, Li shares corners with 3 Li (Li–Cl–Li 180°) and 3 Pu. Through its 6 Cl, Pu shares corners with 6 Li. That count leaves out Cs.", "The magnetic order is undecided, since the lowest states are too close to rank with confidence. The spins lie 7.4 Å or more apart and hardly couple, so they would be paramagnetic at all but the lowest temperatures.", "Occupations of the f shells' natural orbitals, out of 1 for each spin, with U = 1 eV on Pu: Pu, majority 0.99 × 4, 0.19 × 2, 0.10 and minority 0.12 × 2, 0.10, 0.04 × 3, 0.00. These 5f orbitals are found without spin–orbit coupling, which would mix them, so the real states are combinations of them.", "The electrons with a U may settle in several states, and this is the lowest that a search found in this cell.", "The band gap is direct, at A. Both edges of the gap belong to the majority spin."]}, "run_times": {"relaxation_and_ground_state": ["The learned potential PET-OMat, first guess at the structure, which DFT may not use (15 atoms): 8 s on 4 vCPUs (AMD EPYC).", "r²SCAN+U single point, 8 runs (spin-polarised): from 30 s (15 atoms, 18 k-points, light settings) to 88 s (15 atoms, 18 k-points) on 4 vCPUs (Intel Xeon), summing to 6.2 min.", "r²SCAN+U single point, 5 runs (spin-polarised): from 28 s (30 atoms, 18 k-points, light settings) to 1.8 min (30 atoms, 72 k-points) on 16 vCPUs (Intel Xeon), summing to 4.5 min.", "r²SCAN+U search for the lowest filling of the orbitals, 2 runs (15 atoms, 9 k-points, spin-polarised, light settings): 23 to 87 s each on 4 vCPUs (Intel Xeon).", "r²SCAN+U relaxation (15 atoms, 18 k-points, spin-polarised, 6 steps): 40 s on 16 vCPUs (Intel Xeon).", "r²SCAN+U single point with band energies, 2 runs (15 atoms, 144 k-points, spin-polarised): 48 s (bands at 4 k-points) and 52 s (bands at 24 k-points) on 16 vCPUs (Intel Xeon).", "r²SCAN+U single point with band energies (15 atoms, 18 k-points, bands at 8 k-points, spin-polarised): 57 s on 4 vCPUs (Intel Xeon).", "r²SCAN+U+SOC single point with band energies, 2 runs (15 atoms, 18 k-points): 90 s (bands at 8 k-points) and 5.7 min (with a search for the band edges over many further k-points) on 16 vCPUs (Intel Xeon).", "Together these used 4.4 vCPU-hours."]}}